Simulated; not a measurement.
{"formula": "Zr4RhZn", "space_group": "P4/mmm", "property": "electric field gradients and quadrupole couplings", "method": {"name": "r²SCAN", "program": "dft", "known_error": "In our tests on 74 crystals, 83 quadrupole couplings of various elements lay typically 10% from the measured ones, and within 25% four times in five, though small ones can be far off."}, "notes": ["The gradients are for atoms at rest. Vzz is the tensor's principal value of largest size. A coupling is the size of eQVzz/h, for the isotope's tabulated quadrupole moment Q (Stone, IAEA, INDC(NDS)-0833, 2021). A site's number counts its element's sites in the structure's order."], "caution": "Some of these results are doubtful; see the notes after them.", "structure": {"cell": {"a": 3.311, "c": 10.842}, "sites": [["Zr", "2g", 0, 0, 0.3397], ["Zr", "2h", 0.5, 0.5, 0.1501], ["Rh", "1a", 0, 0, 0], ["Zn", "1d", 0.5, 0.5, 0.5]], "relaxed_in": "r²SCAN", "starting_structure": "a guess, made by putting other elements into another crystal's structure, and relaxing or resizing it with learned potentials"}, "values": {"sites": {"Zr1": {"Vzz_1e21_V_per_m2": 3.28, "asymmetry": 0.0, "isotope": "91Zr", "quadrupole_coupling_size_MHz": 14.0, "highest_NQR_line_MHz": 4.19}, "Zr2": {"Vzz_1e21_V_per_m2": 0.76, "asymmetry": 0.0, "isotope": "91Zr", "quadrupole_coupling_size_MHz": 3.23, "highest_NQR_line_MHz": 0.968}, "Rh": {"Vzz_1e21_V_per_m2": -4.62, "asymmetry": 0.0}, "Zn": {"Vzz_1e21_V_per_m2": -1.4, "asymmetry": 0.0, "Vzz_axis": "along c", "isotope": "67Zn", "quadrupole_coupling_size_MHz": 4.12, "highest_NQR_line_MHz": 1.23}}}, "ground_state": {"method": "r²SCAN", "program": "dft", "energy_above_hull_meV_per_atom": 0, "magnetic_order": "none"}, "notes_on_the_results": {"notes": ["At Zr1, Zr2 and Rh, a coarser mesh of k-points may change the gradient by up to a quarter, or by 0.04 × 10²¹ V/m² where it is small."]}, "run_times": {"this_property": ["r²SCAN single point with electric field gradients (6 atoms, 3,240 k-points): 12 s on 16 vCPUs (AMD EPYC).", "r²SCAN single point with electric field gradients (6 atoms, 1,536 k-points): 20 s on 4 vCPUs (AMD EPYC).", "Together these used 4.5 vCPU-minutes."]}}